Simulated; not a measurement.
{"formula": "LaSc2Zr", "space_group": "P4/mmm", "property": "magnetic ground state among collinear orders", "method": {"name": "r²SCAN", "program": "dft", "known_error": "On metals with no moment on V to Ni or in an f shell in our tests, it told rightly whether a magnet has a net moment or is an antiferromagnet in 4 of 7, gave moments to 7 of 18 that have no magnetic order, and made weak magnets' moments several times too large. Its competing phases and elements may have used any of our builds. Put on one zero, their energies agreed within 0.13 meV per atom in nine of ten, but about one magnetic run in fifty ended in another state."}, "notes": ["The moments are spins alone, and a site's is that within a sphere whose radius is about 0.4 of its atom's shortest bond."], "caution": "Some of these results are doubtful; see the notes after them.", "structure": {"cell": {"a": 3.329, "c": 9.827}, "sites": [["La", "1a", 0, 0, 0], ["Sc", "2h", 0.5, 0.5, 0.2817], ["Zr", "1b", 0, 0, 0.5]], "relaxed_in": "r²SCAN", "starting_structure": "a calculated one from the Alexandria database"}, "values": {"magnetic_order": "antiferromagnetic", "kind_of_order_is_decided_in_this_method": false, "net_moment_μB_per_formula_unit": 0.0, "site_moments_μB": {"Sc": [0.14, -0.14]}, "list_of_orders": [{"order": "the ground state's order (spins opposed in all of the Sc–Sc pairs at 5.54 Å)", "energy_meV_per_magnetic_atom": -3.6}, {"order": "spins opposed in all of the Zr–Zr pairs at 3.33 Å (no moment on Sc and 0.4 μB on Zr)", "energy_meV_per_magnetic_atom": -1.5}, {"order": "parallel spins", "energy_meV_per_magnetic_atom": -1.5}, {"order": "no moments", "energy_meV_per_magnetic_atom": 0}]}, "ground_state": {"method": "r²SCAN", "program": "dft", "energy_above_hull_meV_per_atom": 88}, "notes_on_the_results": {"notes": ["By their coarse meshes of k-points, the list's energies can be several meV off.", "The magnetic order is undecided, since the lowest states are too close to rank with confidence. One of them has a net moment of 0.4 μB per formula unit, and the values are for another. Spins are parallel out to 5.43 Å, and opposed in all of the Sc–Sc pairs at 5.54 Å and in none at 6.37 Å. The spins form (001) layers 4.3 to 5.5 Å apart, two up and two down. DFT often gives a metal weak moments that the real one lacks, so this one's may not be real.", "This is the lowest state found from nine collinear starts. The list's distances and energies, per Sc, are from rougher runs with fewer k-points, on the structure relaxed from parallel spins. With the full k-points, and relaxed only where that promised a gain, this state lies 1.9 meV per Sc below the state without moments. Relaxing this order promised next to no gain, so its structure is the one to which the parallel start relaxed."]}}